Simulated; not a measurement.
{"formula": "CaMg14MnO16", "space_group": "Pmmm", "property": "band gap", "method": {"name": "HSE06, without phonons or spin–orbit coupling", "program": "dft", "known_error": "In our tests on eight chalcogenides of divalent manganese, HSE06 missed the measured gap by 0.3 eV on average, and was about 1 eV too narrow in the one oxide."}, "notes": ["Excitations within a partly filled d shell can absorb light far below this gap.", "The remaining notes are on the crystal's structure and ground state.", "r²SCAN+U can choose the wrong magnetic order, or give one to a crystal that really has none."], "values": {"band_gap_eV": 3.6, "gap_type": null, "least_direct_gap_eV": null, "sizes_of_the_largest_moments_within_atomic_spheres_μB": {"Mn": 4.11}}, "structure": {"cell": {"a": 4.288, "b": 8.53, "c": 8.538}, "sites": [["Ca", "1a", 0, 0, 0], ["Mg", "1e", 0, 0.5, 0], ["Mg", "1g", 0, 0.5, 0.5], ["Mg", "2o", 0.5, 0.2559, 0], ["Mg", "2p", 0.5, 0.2528, 0.5], ["Mg", "2s", 0.5, 0, 0.2541], ["Mg", "2t", 0.5, 0.5, 0.2506], ["Mg", "4u", 0, 0.2547, 0.2525], ["Mn", "1c", 0, 0, 0.5], ["O", "1b", 0.5, 0, 0], ["O", "1d", 0.5, 0, 0.5], ["O", "1f", 0.5, 0.5, 0], ["O", "1h", 0.5, 0.5, 0.5], ["O", "2m", 0, 0.2641, 0], ["O", "2n", 0, 0.2604, 0.5], ["O", "2q", 0, 0, 0.2575], ["O", "2r", 0, 0.5, 0.2512], ["O", "4v", 0.5, 0.2498, 0.2504]], "relaxed_in": "r²SCAN+U (U = 1.7 eV on Mn)", "starting_structure": "a calculated one from the Materials Project"}, "ground_state": {"method": "r²SCAN+U", "program": "dft", "energy_above_hull_meV_per_atom": 47, "band_gap_eV": 2.8, "magnetic_order": "antiferromagnetic"}, "notes_on_the_results": {"notes": ["Whether the gap is direct is left open, since the calculated cell, of 64 atoms, is nearly 32 copies of a smaller one, whose bands it folds together."]}, "run_times": {"this_property": ["HSE06 single point with band energies (64 atoms, 6 k-points, bands at 5 k-points, spin-polarised): 38 s on 32 vCPUs (AMD EPYC)."]}}